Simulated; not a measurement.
{"formula": "RhPt3Sn2", "space_group": "Pmc2_1", "property": "optical response and colour of a metal", "method": {"name": "r²SCAN", "program": "dft", "known_error": "In our tests on 21 metals, its reflectance near 633 nm missed the measured one by 4 percentage points in the median, but by 19 to 28 in copper, TiN and AuAl₂, and in an earlier test by 38 in VN."}, "notes": ["The spectrum is that of independent particles, without local fields or spin–orbit coupling. The free electrons' damping isn't calculated, but taken as 0.1 eV. The transitions between bands are smeared by 0.1 eV, and their lifetimes, which would smooth peaks and dips, are left out.", "A reflectance is a flat surface's at normal incidence, and the colour is that of its mirror reflection in daylight. They and ε are means over polarisations. The film is free-standing and has that mean ε, and the sunlight is AM1.5G. The sphere is far smaller than the wavelength, and a value for a range is a mean over photon energy.", "The lowest plasmon is taken as the first energy at which ε₁ rises through zero with an ε₂ under 2, or under 5 if that zero is sharp."], "values": {"unscreened_plasma_energy_of_free_electrons_eV": 3.55, "least_unscreened_plasma_energy_over_polarisations_eV": 2.76, "polarisation_of_plasmon_and_onset": "along b", "lowest_plasmon_eV": null, "interband_onset_eV": null, "reflectance_percent": {"450 nm": 51, "550 nm": 54, "633 nm": 57, "650 nm": 58}, "permittivity_at_633_nm": {"ε1": -2.3, "ε2": 21}, "interband_ε2": {"0.5 eV": 71, "0.75 eV": 38, "1 eV": 29, "1.25 eV": 36, "1.5 eV": 33, "2 eV": 20, "3 eV": 12, "5 eV": 8.6}, "plasmonic_quality_−ε1/ε2_at_633_nm": 0.11, "colour_CIELAB": {"L*": 79, "a*": 1, "b*": 4, "C*": 4}, "sunlight_absorbed_by_an_opaque_piece_percent": 41, "daylight_through_a_10_nm_film_percent": 23, "width_of_hyperbolic_range_eV": 0.0, "absorption_of_a_small_sphere_in_water_um2_per_um3": {"400 to 700 nm": 16, "700 to 1350 nm": 4.1}, "mean_interband_ε2_from_800_to_2500_nm": 38}, "structure": {"cell": {"a": 4.004, "b": 8.431, "c": 6.004}, "sites": [["Rh", "2a", 0, 0.0387, 0], ["Pt", "2a", 0, 0.3335, 0.4525], ["Pt", "2b", 0.5, 0.171, 0.709], ["Pt", "2b", 0.5, 0.4573, 0.1679], ["Sn", "2a", 0, 0.3447, 0.8997], ["Sn", "2b", 0.5, 0.1424, 0.2673]], "relaxed_in": "r²SCAN", "starting_structure": "a calculated one from the Alexandria database"}, "ground_state": {"method": "r²SCAN", "program": "dft", "energy_above_hull_meV_per_atom": 77, "magnetic_order": "none"}, "notes_on_the_results": {"notes": ["The free electrons' plasma energy is 3.55 eV (3.9 along a, 3.9 along b and 2.8 along c). The plasmon is given for light polarised along b, where the crystal conducts best. That polarisation's ε₁ first rises through zero at 3.06 eV, but with an ε₂ of 10 that is too damped to count as a plasmon. That polarisation has no plasmon up to 24 eV.", "For light polarised along b, the ε₂ of the transitions between bands is already over 1 at 0.3 eV, the lowest energy that is looked at, so no onset is given.", "At 633 nm, by axis, ε is −3.2 + 21i along a, −6.3 + 17i along b and 2.7 + 25i along c. Depending on the polarisation, it reflects 57% along a, 59% along b and 55% along c, a contrast of 4 points.", "The absorption of a small sphere of it in water has no strong, clear peak between 0.5 and 5 eV, but rises to 48 μm² per μm³ by 5 eV. The sphere's plasmon needs ε₁ near −3.5 and a small ε₂.", "From 0.35 eV to 2.42 eV, ε₁ is negative for one polarisation and positive for another, and that is the widest of several such stretches. But to count as hyperbolic it has to be larger in size than ε₂ in both, and no such range is 0.05 eV wide. Within that stretch it comes nearest at 0.98 eV, where ε is 13 + 26i along a, −18 + 36i along b and 9.3 + 31i along c."]}, "run_times": {"this_property": ["r²SCAN single point with independent-particle optics (12 atoms, 320 k-points, 160-point k-mesh for the optics, 202 bands, k·p interpolation between the k-points): 5.7 min on 4 vCPUs (Intel Xeon)."]}}